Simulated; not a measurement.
{"formula": "KNd2NbO6", "space_group": "C2/m", "property": "dielectric response", "method": {"name": "r²SCAN perturbation theory, at 0 K", "program": "our DFT code", "known_error": "In our tests against measurements, in r²SCAN, electronic permittivities under 5, in transition metals' compounds, were typically 10% off (4 crystals), and static ones under 20 were 4% off (85, mostly measured at room temperature); in oxides with 4f in the core, three electronic ones were within 7% and four static ones under 30 were 1 to 22% off."}, "notes": ["The indices and the reflectance, at normal incidence, hold well below the gap and above the vibrations, and the polarisability is by Clausius and Mossotti's relation. A single permittivity is a mean over directions, and the single index and the reflectance follow from the mean electronic permittivity. The principal indices are listed lowest first, and the birefringence is their spread.", "Tensors have x along a and y in the plane of a and b, and a Born tensor is that of the atom at its site's listed position, with a row for each direction of the field. An element's sites are numbered in the structure's order.", "The listed frequencies are harmonic, at Γ and transverse, with each degenerate set given once. Stability away from Γ wasn't calculated.", "The remaining notes are on the crystal's structure and ground state.", "Nd is calculated as trivalent, with its 4f electrons held in the core, so their moment and levels are left out. Its PAW file is pslibrary's, regenerated with an added f projector that was set by agreement with VASP.", "The gap in r²SCAN is usually too narrow, but the 4f levels that are left out, above all Pr's and Tb's, can really lie inside a wide gap, and make the real one narrower still."], "values": {"static_permittivity": 13.5, "electronic_permittivity": 3.87, "ionic_permittivity": 9.59, "refractive_index": 1.97, "principal_refractive_indices": [1.946, 1.972, 1.985], "birefringence": 0.038, "reflectance_below_the_gap": 0.106, "electronic_polarisability_Å3_per_formula_unit": 17.7, "static_permittivity_tensor": [[13.9, 0, 0.4], [0, 14.9, 0], [0.4, 0, 11.6]], "electronic_permittivity_tensor": [[3.89, 0, 0.01], [0, 3.94, 0], [0.01, 0, 3.79]], "born_charges_e": [{"site": "K", "mean": 1.26, "tensor": [[1.23, 0, 0.13], [0, 1.32, 0], [-0.01, 0, 1.23]]}, {"site": "Nd1", "mean": 3.95, "tensor": [[3.69, 0, -0.35], [0, 4.47, 0], [-0.22, 0, 3.69]]}, {"site": "Nd2", "mean": 4.07, "tensor": [[4.54, 0, -0.36], [0, 3.54, 0], [0.38, 0, 4.13]]}, {"site": "Nb", "mean": 4.75, "tensor": [[4.88, 0, 0.78], [0, 5.2, 0], [0.12, 0, 4.17]]}, {"site": "O1", "mean": -2.57, "tensor": [[-2.56, 0, 0.18], [0, -2.81, 0], [-0.1, 0, -2.34]]}, {"site": "O2", "mean": -2.08, "tensor": [[-1.39, 0, 0.5], [0, -0.97, 0], [0.79, 0, -3.89]]}, {"site": "O3", "mean": -2.25, "tensor": [[-2.66, -0.54, 0.21], [-0.55, -2.59, 0.38], [0.04, 0.29, -1.51]]}, {"site": "O4", "mean": -2.44, "tensor": [[-2.54, 0.68, -0.64], [0.61, -2.79, 0.55], [-0.52, 0.43, -1.99]]}], "infrared_active_frequencies_cm-1": [112, 127, 127, 139, 150, 152, 162, 184, 196, 199, 217, 246, 249, 318, 322, 337, 342, 354, 376, 434, 485, 490, 512, 562, 587, 710, 798], "permittivity_that_each_adds": [0.02, 0.28, 0.56, 0.02, 0.44, 0.58, 0.17, 0.56, 1.39, 0.64, 0.02, 0.03, 0.26, 1.01, 1.04, 0.31, 0.12, 0.45, 0.5, 0.09, 0.02, 0.26, 0.15, 0.31, 0.16, 0.11, 0.08], "other_optical_frequencies_cm-1": [96, 98, 113, 114, 119, 138, 141, 160, 172, 180, 191, 200, 220, 227, 240, 284, 317, 359, 362, 369, 382, 412, 432, 479, 508, 537, 562, 579, 701, 790], "highest_polar_longitudinal_frequency_cm-1": 843}, "structure": {"cell": {"a": 12.594, "b": 5.717, "c": 8.751, "beta": 105.9}, "sites": [["K", "4i", 0.1151, 0, 0.4794], ["Nd", "4i", 0.1296, 0, 0.9293], ["Nd", "4i", 0.4111, 0, 0.7958], ["Nb", "4i", 0.3415, 0, 0.298], ["O", "4g", 0, 0.2507, 0], ["O", "4i", 0.325, 0, 0.5], ["O", "8j", 0.0483, 0.2676, 0.7071], ["O", "8j", 0.2359, 0.2331, 0.168]], "relaxed_in": "r²SCAN", "starting_structure": "a calculated one from the Materials Project"}, "ground_state": {"method": "r²SCAN", "program": "our DFT code", "energy_above_hull_meV_per_atom": 0, "magnetic_order_without_4f_moments": "none"}, "notes_on_the_results": {"notes": ["Of the 9.59 that the ions add to the mean permittivity, 1.39 comes from the vibration at 196 cm⁻¹ (kinetic energy 33% Nd, 29% Nb, 25% O and 13% K), 1.04 from that at 322 cm⁻¹ (95% O) and 1.01 from that at 318 cm⁻¹ (84% O and 11% Nb). The lowest vibration that adds 0.1 or more is at 127 cm⁻¹ (33% Nd, 27% K, 22% O and 18% Nb), and adds 0.28. The polar vibrations' mean frequency, weighted by what each adds and taken over inverse squares, is 212 cm⁻¹.", "The lowest optical vibration's kinetic energy is 37% Nb, 36% Nd and 18% O, and the highest one's 93% O.", "The structure's symmetry forbids piezoelectricity."]}, "run_times": {"this_property": ["Our DFT code, r²SCAN DFPT Γ-point phonons, permittivity and Born charges with their ground state (20 atoms, 30 k-points): 8.0 min on 16 vCPUs (AMD EPYC)."]}}